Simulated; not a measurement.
{"formula": "YCoRhGe2", "space_group": "I-4m2", "property": "plasma frequency and Fermi velocity", "method": {"name": "r²SCAN", "program": "The DFT code and BoltzTraP2 26.3.1", "known_error": "In our tests on 28 metals, its plasma frequencies missed the measured ones by 13% in the median and were mostly too high, most of all in the magnets Fe and FeSn, at 1.7 and 2.6 times the measured."}, "notes": ["BoltzTraP2 interpolated the bands from 538 irreducible k-points. The sums over the Fermi surface are at 300 K, without spin–orbit coupling. The plasma frequency is Drude's, unscreened. All electrons are taken to have one mean free path λ, which isn't calculated. Correlations that make electrons heavier are left out.", "These are the figures of the magnetic order that is given, and can change much with that order.", "The remaining notes are on the crystal's structure and ground state.", "r²SCAN puts the magnetic metals Cr, Fe and Co too low in energy beside many of their compounds, so one that has been made can seem unstable, most of all where that element is among its competing phases."], "caution": "The crystal's structure or ground state is in some doubt; see the notes after the results.", "structure": {"cell": {"a": 4.105, "c": 9.977}, "sites": [["Y", "2a", 0, 0, 0], ["Co", "2c", 0, 0.5, 0.25], ["Rh", "2d", 0, 0.5, 0.75], ["Ge", "4e", 0, 0, 0.3729]], "relaxed_in": "r²SCAN", "starting_structure": "a calculated one from the Alexandria database"}, "values": {"plasma_frequency_eV": 3.46, "rms_fermi_velocity_1e5_m_per_s": 4.04, "resistivity_times_mean_free_path_1e-16_ohm_m2": 17.3, "lowest_plasma_frequency_eV": 3.22, "highest_plasma_frequency_eV": 3.91, "resistivity_times_mean_free_path_along_best_axis_1e-16_ohm_m2": 14.7, "resistivity_times_mean_free_path_along_worst_axis_1e-16_ohm_m2": 19.0}, "ground_state": {"method": "r²SCAN", "program": "dft", "energy_above_hull_meV_per_atom": 20, "magnetic_order": "antiferromagnetic"}, "notes_on_the_results": {"notes": ["The plasma frequency is 3.22 eV in the ab plane and 3.91 along c, with a root mean square of 3.46. On their own k-mesh, these sums have 0.47 states per eV and atom at the Fermi level.", "The resistivity times λ is 19.0 × 10⁻¹⁶ Ω m² in the ab plane and 14.7 along c, with a harmonic mean of 17.3.", "The remaining notes are on the crystal's structure and ground state.", "Only some starts reach its moments, and DFT often gives such a metal moments that the real one lacks, so this one's may not be real."]}, "run_times": {"this_property": ["r²SCAN single point with band energies, 5 runs (10 atoms, 576 k-points, spin-polarised): from 30 s (bands at 84 k-points) to 81 s (bands at 538 k-points) on 16 vCPUs (AMD EPYC), summing to 5.0 min.", "BoltzTraP2, band interpolation and Boltzmann transport, 3 runs (10 atoms, 12 bands): from 6 s (84 irreducible k-points) to 8 s (538 irreducible k-points) on 4 vCPUs (AMD EPYC), summing to 22 s.", "Together these used 82 vCPU-minutes."]}}